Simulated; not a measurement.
{"subject": "A step of wet etching: the Si–N bond of Si(NHSiH₃)₃–NH₂, attacked in water by water, helped by F⁻, with 3 further water molecules", "context": "The cluster is a free molecule that stands for one site of silicon nitride, with no lattice to hold it. The etchant is met in ammonium fluoride. Clusters and etchants are crossed systematically, so this needn't be a workable etch, and one step's rate isn't a film's etch rate.", "cluster_smiles": "[SiH3]N[Si:1](N[SiH3])(N[SiH3])[NH2:2]", "etchant_smiles": "[OH2:3].[F-]", "numbered_atoms": "1 is the centre, 2 leaves it, and 3 or an atom like it attacks. Protons on N, O, S and halogens are free to move, so the names are of the starting forms.", "total_charge": -1, "method": {"search": "A learned potential (OrbMol-v2), with a correction for the solvent that we fitted to DFT, searched at random for the complexes, intermediates and saddles, with protons passing directly or by way of the other molecules. It kept only paths on which the named etchant breaks the named bond, though a water may bind the centre too, and which leave the cluster's other bonds whole. So an attack by another of the molecules, on another bond or on a capping group may be faster. Most of that search ran on a quicker network that we taught to copy the potential, which then refined the lowest. All structures are closed shells, so no path by way of radicals, or of the solid's own electrons and holes, was searched.", "structures_and_vibrations": "B3LYP-D4 in PySCF, in a C-PCM continuum of water with SMD's radii (but at least 2 Å for metals), then converged the lowest candidates, followed each saddle downhill to both its ends by relaxations in short steps, and gave the vibrations, by differences of its forces. Its basis is def2-SVP on H to F, and def2-TZVP on heavier atoms without the main groups' f functions, with diffuse functions on N, chalcogens and halogens. Every structure, vibration and energy here is from DFT or beyond. ", "energies": "Final energies are single points by PySCF, in the def2-TZVPD basis with density fitting, in SMD's continuum of water at 25 °C, with SMD18's radii for Br and I and at least 2 Å for each metal. Elements past Kr have def2's scalar-relativistic core potentials, and there is no other relativity, no spin–orbit coupling and no counterpoise correction. The second continuum is C-PCM, with 1.2 times the van der Waals radii (1.32 Å for H, and at least 2.4 Å for metals) and no surface tensions. The values in a vacuum are on the same structures. There most ions with two or more negative charges don't bind their last electrons, which only the basis holds in. CCSD(T) is a composite estimate of its basis limit in a vacuum, with ωB97M-V's solvation energy added: Hartree–Fock in quadruple zeta, MP2's correlation extrapolated from triple and quadruple zeta (both by PySCF), and Psi4's DLPNO-CCSD(T) less its local MP2 in triple zeta, with its normal cut-offs, but for a tight one on pairs and looser ones on triples. The bases are jun-cc-pV(n+d)Z for H, B to F and Al to Cl, cc-pwCVnZ for the d block, and aug-cc-pwCVnZ less its highest diffuse shell for the heavier p block, with core potentials from Cu on. The d block's outer cores and the heavier p block's d shells are correlated, and other cores are frozen. On 14 small reactions of ours, the local approximation was 0.014 eV (0.6% of their mean size) from canonical CCSD(T) on average, and at most 0.04 eV (3%), and bound every complex a little too weakly.", "charges_and_bond_orders": "Charges, Wiberg's bond orders (both in intrinsic atomic orbitals) and frontier levels are ωB97M-V's in SMD. Atoms are numbered by their lines in that point's own structure, and angles are in degrees.", "free_energies": "A free energy adds to each method's energy the zero-point and thermal terms of a rigid rotor and harmonic oscillator, with Grimme's free-rotor entropy for soft modes, at 1 mol/L. Each state is the lowest arrangement that was found for it, with no symmetry number or entropy of conformers, so values are for one bond. Changes of conformer and of hydrogen bonds, the moves of protons away from an intermediate's centre or within the reactants' and products' complexes, and a metal's uptake of water are all taken to be fast.", "barriers_and_rates": "The barrier is the largest rise in free energy along the path, from the separate reactants, their complex, or any intermediate that is reached before that rise's top. B3LYP-D4, with estimated thermal terms, judges which minima off the path are so reached. But where such a minimum seemed deep enough to raise the barrier, and its way in lay within about 30 kJ/mol of that top, ωB97M-V at 25 °C settles it for all methods. Every method's barrier is along the path that is lowest by ωB97M-V, which needn't be its own lowest. Rates are Eyring's, with no tunnelling or recrossing. The continuum is that of pure water at 25 °C at every temperature, which is a rough stand-in for a hot or concentrated bath, and its own entropy is counted in the energy. Bringing molecules together costs a gas's entropy here, so a barrier from the separate reactants probably grows too fast with temperature, by roughly 15 kJ/mol in 100 K, and these rates give no reliable activation energy."}, "known_errors": "These calculations missed their check against measurements, in every method. On 31 measured rates of molecules in water, ωB97M-V's barriers are 13 kJ/mol (17%) off on average, which is over a hundredfold in rate. It orders 49 of 53 clearly different pairs of molecules' rates rightly, but its differences are about as far off as the measured ones are large. Against 19 etch rates of Si, Ge and their compounds, each taken as one site's barrier, it's 27 kJ/mol (30%) off, and orders only 16 of 21 clear pairs rightly, so it doesn't predict selectivities. Its 22 activation energies are 30 kJ/mol (51%) too low on average. No molecule tested an oxidation, fluoride's attack on Si, or any bond of Si or Ge but Si–O, and nothing tested HfO₂, ZrO₂, a low-k film or any III–V compound but AlN. For Si–N bonds, ωB97M-V's barriers are 38 kJ/mol (40%) too low on average against six etch rates of silicon nitride, and they wrongly make it faster than silica in dilute HF. Water's own path also runs in such a bath, so a barrier above water's doesn't mean that this etchant slows the step. In our own tests, three new searches in place of the one, with an earlier and less thorough way of following them up, moved 102 barriers by 4 kJ/mol (6%) on average, 13 of them by over 10, and by at most 26. Converging and vibrating the structures again in a triple-zeta basis on every atom moved 21 smaller cases' barriers by 1.2 kJ/mol (1.4%) on average, and by at most 4. The forces leave out the grid's response. Adding it, on a finer grid, moved 34 structures' free energies by 0.3 kJ/mol on average (0.4% of a typical barrier), and by at most 3.", "separate_reactants": {"about": "The zero of every level is the cluster alone at 1 mol/L, and the etchant together with its waters at 1 mol/L, each in the continuum. The etchant's waters are arranged as in a further search, for forms with fewer hydrogen bonds, whose softer vibrations lower the free energy. ", "cluster": {"centre": "Si2", "centre's_charge": 1.76, "centre's_neighbours": [{"atoms": "Si2–N1", "group": "NH₂, which leaves", "length_ang": 1.716, "bond_order": 0.82, "charge": -1.05, "hydrogen_bonds_accepted": 0}, {"atoms": "Si2–N3", "group": "NH(Si)", "length_ang": 1.729, "bond_order": 0.73, "charge": -1.2, "hydrogen_bonds_accepted": 0, "angle_from_the_leaving_atom": 116}, {"atoms": "Si2–N5", "group": "NH(Si)", "length_ang": 1.72, "bond_order": 0.76, "charge": -1.19, "hydrogen_bonds_accepted": 0, "angle_from_the_leaving_atom": 109}, {"atoms": "Si2–N7", "group": "NH(Si)", "length_ang": 1.724, "bond_order": 0.75, "charge": -1.2, "hydrogen_bonds_accepted": 0, "angle_from_the_leaving_atom": 110}], "highest_filled_eV": -9.426, "lowest_empty_eV": 0.859}, "etchant_with_its_waters": {"molecules": "F⁻ + 4 H₂O", "highest_filled_eV": -11.175, "imaginary_modes_counted_as_real_per_cm": ["52i", "10i"]}}, "mechanism": "associative: the centre takes a new group, and the bond breaks afterwards", "lowest_path_found": [{"point": "the reactants' complex", "molecules": "Si₄H₁₄N₄ + F⁻ + 4 H₂O", "free_energy_at_25_C_kJ_per_mol": {"ωB97M-V": 40.6, "PBE0-D3(BJ)": 34.5, "r²SCAN-D4": 32.4, "LC-ωPBE-D3(BJ)": 42.3, "ωB97M-V in C-PCM": 45.0}, "energy_without_thermal_terms_by_ωB97M-V_kJ_per_mol": -44.9, "centre": "Si3", "centre's_charge": 1.74, "centre's_neighbours": [{"atoms": "Si3–N8", "group": "NH₂, which leaves", "length_ang": 1.728, "bond_order": 0.78, "charge": -1.01, "hydrogen_bonds_accepted": 1}, {"atoms": "Si3–N2", "group": "NH(Si)", "length_ang": 1.718, "bond_order": 0.78, "charge": -1.19, "hydrogen_bonds_accepted": 0, "angle_from_the_leaving_atom": 108}, {"atoms": "Si3–N4", "group": "NH(Si)", "length_ang": 1.716, "bond_order": 0.76, "charge": -1.2, "hydrogen_bonds_accepted": 0, "angle_from_the_leaving_atom": 109}, {"atoms": "Si3–N6", "group": "NH(Si)", "length_ang": 1.734, "bond_order": 0.74, "charge": -1.18, "hydrogen_bonds_accepted": 1, "angle_from_the_leaving_atom": 115}]}, {"point": "saddle 1", "what": "Between the two ends of its descents, Si3–O9 forms.", "unstable_mode_per_cm": "114i", "that_mode_mostly_changes": ["Si3–O9"], "free_energy_at_25_C_kJ_per_mol": {"ωB97M-V": 121.4, "PBE0-D3(BJ)": 115.5, "r²SCAN-D4": 106.4, "LC-ωPBE-D3(BJ)": 123.5, "ωB97M-V in C-PCM": 121.6}, "energy_without_thermal_terms_by_ωB97M-V_kJ_per_mol": 30.8, "centre": "Si3", "centre's_charge": 1.74, "centre's_neighbours": [{"atoms": "Si3–N8", "group": "NH₃, which leaves", "length_ang": 1.828, "bond_order": 0.57, "charge": -0.79, "hydrogen_bonds_accepted": 0}, {"atoms": "Si3–N2", "group": "NH(Si)", "length_ang": 1.742, "bond_order": 0.73, "charge": -1.18, "hydrogen_bonds_accepted": 0, "angle_from_the_leaving_atom": 102}, {"atoms": "Si3–N4", "group": "NH(Si)", "length_ang": 1.704, "bond_order": 0.82, "charge": -1.18, "hydrogen_bonds_accepted": 0, "angle_from_the_leaving_atom": 112}, {"atoms": "Si3–N6", "group": "NH(Si)", "length_ang": 1.706, "bond_order": 0.81, "charge": -1.18, "hydrogen_bonds_accepted": 0, "angle_from_the_leaving_atom": 110}, {"atoms": "Si3–O9", "group": "OH", "length_ang": 2.634, "bond_order": 0.13, "charge": -0.94, "hydrogen_bonds_accepted": 2, "angle_from_the_leaving_atom": 75}]}, {"point": "intermediate 1", "what": "an adduct", "molecules": "Si₄H₁₆N₄O + F⁻ + 3 H₂O", "free_energy_at_25_C_kJ_per_mol": {"ωB97M-V": 27.6, "PBE0-D3(BJ)": 29.0, "r²SCAN-D4": 18.4, "LC-ωPBE-D3(BJ)": 32.9, "ωB97M-V in C-PCM": 26.9}, "energy_without_thermal_terms_by_ωB97M-V_kJ_per_mol": -74.1, "centre": "Si3", "centre's_charge": 1.71, "centre's_neighbours": [{"atoms": "Si3–N8", "group": "NH₃, which leaves", "length_ang": 2.153, "bond_order": 0.34, "charge": -0.77, "hydrogen_bonds_accepted": 0}, {"atoms": "Si3–N2", "group": "NH(Si)", "length_ang": 1.797, "bond_order": 0.62, "charge": -1.17, "hydrogen_bonds_accepted": 0, "angle_from_the_leaving_atom": 177}, {"atoms": "Si3–N4", "group": "NH(Si)", "length_ang": 1.743, "bond_order": 0.75, "charge": -1.17, "hydrogen_bonds_accepted": 0, "angle_from_the_leaving_atom": 85}, {"atoms": "Si3–N6", "group": "NH(Si)", "length_ang": 1.756, "bond_order": 0.73, "charge": -1.16, "hydrogen_bonds_accepted": 1, "angle_from_the_leaving_atom": 85}, {"atoms": "Si3–O9", "group": "OH", "length_ang": 1.68, "bond_order": 0.68, "charge": -0.9, "hydrogen_bonds_accepted": 1, "angle_from_the_leaving_atom": 85}]}, {"point": "saddle 2", "what": "Between the two ends of its descents, Si3–N8 breaks.", "unstable_mode_per_cm": "111i", "that_mode_mostly_changes": ["Si3–N8"], "free_energy_at_25_C_kJ_per_mol": {"ωB97M-V": 27.6, "PBE0-D3(BJ)": 31.1, "r²SCAN-D4": 20.2, "LC-ωPBE-D3(BJ)": 35.7, "ωB97M-V in C-PCM": 25.3}, "energy_without_thermal_terms_by_ωB97M-V_kJ_per_mol": -67.0, "note": "By ωB97M-V, with the thermal terms, it lies under a neighbouring minimum, and so is no barrier from that side.", "centre": "Si3", "centre's_charge": 1.73, "centre's_neighbours": [{"atoms": "Si3–N8", "group": "NH₃, which leaves", "length_ang": 2.485, "bond_order": 0.2, "charge": -0.81, "hydrogen_bonds_accepted": 0}, {"atoms": "Si3–N2", "group": "NH(Si)", "length_ang": 1.763, "bond_order": 0.67, "charge": -1.18, "hydrogen_bonds_accepted": 0, "angle_from_the_leaving_atom": 177}, {"atoms": "Si3–N4", "group": "NH(Si)", "length_ang": 1.728, "bond_order": 0.77, "charge": -1.17, "hydrogen_bonds_accepted": 0, "angle_from_the_leaving_atom": 81}, {"atoms": "Si3–N6", "group": "NH(Si)", "length_ang": 1.741, "bond_order": 0.74, "charge": -1.16, "hydrogen_bonds_accepted": 1, "angle_from_the_leaving_atom": 81}, {"atoms": "Si3–O9", "group": "OH", "length_ang": 1.663, "bond_order": 0.71, "charge": -0.89, "hydrogen_bonds_accepted": 1, "angle_from_the_leaving_atom": 81}]}, {"point": "the products' complex", "molecules": "Si₄H₁₃N₃O + NH₃ + F⁻ + 3 H₂O", "free_energy_at_25_C_kJ_per_mol": {"ωB97M-V": -11.6, "PBE0-D3(BJ)": -13.7, "r²SCAN-D4": -21.6, "LC-ωPBE-D3(BJ)": -7.4, "ωB97M-V in C-PCM": -11.1}, "energy_without_thermal_terms_by_ωB97M-V_kJ_per_mol": -92.5, "centre": "Si3", "centre's_charge": 1.79, "centre's_neighbours": [{"atoms": "Si3–N8", "group": "NH₃, which leaves", "length_ang": 4.845, "bond_order": 0, "charge": -0.84, "hydrogen_bonds_accepted": 1}, {"atoms": "Si3–N2", "group": "NH(Si)", "length_ang": 1.717, "bond_order": 0.74, "charge": -1.21, "hydrogen_bonds_accepted": 0}, {"atoms": "Si3–N4", "group": "NH(Si)", "length_ang": 1.732, "bond_order": 0.73, "charge": -1.19, "hydrogen_bonds_accepted": 1}, {"atoms": "Si3–N6", "group": "NH(Si)", "length_ang": 1.716, "bond_order": 0.77, "charge": -1.19, "hydrogen_bonds_accepted": 0}, {"atoms": "Si3–O12", "group": "OH", "length_ang": 1.638, "bond_order": 0.79, "charge": -0.94, "hydrogen_bonds_accepted": 0}]}], "barrier": {"at_25_C_kJ_per_mol": {"ωB97M-V": 121.4, "PBE0-D3(BJ)": 115.5, "r²SCAN-D4": 106.4, "LC-ωPBE-D3(BJ)": 123.5, "ωB97M-V in C-PCM": 121.6}, "range_over_the_methods_kJ_per_mol": 17.1, "that_range_as_percent_of_ωB97M-V's_barrier": 14, "by_ωB97M-V_it_runs": "from the separate reactants to saddle 1", "its_parts_by_ωB97M-V_kJ_per_mol": {"energy_in_a_vacuum": 33.9, "the_continuum": -3.1, "zero_point_energy": 18.2, "thermal_enthalpy": -10.2, "minus_T_times_entropy": 82.6}, "the_same_rise_by_the_structures'_B3LYP-D4_kJ_per_mol": 115.6}, "rates": [{"celsius": 25, "barrier_by_ωB97M-V_kJ_per_mol": 121.4, "log10_of_the_rate_per_second_with_1_mol_per_L_of_etchant": {"ωB97M-V": -8.5, "PBE0-D3(BJ)": -7.4, "r²SCAN-D4": -5.8, "LC-ωPBE-D3(BJ)": -8.8, "ωB97M-V in C-PCM": -8.5}, "log10_of_the_dilute_rate_constant_from_the_separate_reactants_by_ωB97M-V_L_per_mol_s": -8.5}, {"celsius": 80, "barrier_by_ωB97M-V_kJ_per_mol": 135.9, "log10_of_the_rate_per_second_with_1_mol_per_L_of_etchant": {"ωB97M-V": -7.2, "PBE0-D3(BJ)": -6.4, "r²SCAN-D4": -5.0, "LC-ωPBE-D3(BJ)": -7.5, "ωB97M-V in C-PCM": -7.3}}], "net_reaction": {"about": "That bond's reaction with the neutral reagent, between separate molecules in the continuum with no explicit water, each at 1 mol/L but for water, which is pure. Against eight measured equilibria, ωB97M-V's net reactions are 28 kJ/mol (109%) too favourable for the four in which HF replaces a borate's OH, and 6 (47%) off on average for the rest.", "smiles": "N[Si](N[SiH3])(N[SiH3])N[SiH3] + O >> N + O[Si](N[SiH3])(N[SiH3])N[SiH3]", "free_energy_at_25_C_kJ_per_mol": {"ωB97M-V": -50.5, "PBE0-D3(BJ)": -47.7, "r²SCAN-D4": -52.7, "LC-ωPBE-D3(BJ)": -47.5, "CCSD(T)": -50.1, "ωB97M-V in C-PCM": -55.2}, "energy_without_thermal_terms_by_ωB97M-V_kJ_per_mol": -41.2}, "other_saddles_or_held_points": {"about": "These are the structures' own B3LYP-D4 energies, with no thermal terms, above the reactants' complex. None is on the paths above.", "list": [{"between": ["intermediate 1", "an adduct"], "is_a_saddle": true, "energy_kJ_per_mol": 63.1, "changing_bonds_ang": ["Si–F 2.41"]}, {"between": ["the products' complex", "an adduct"], "is_a_saddle": true, "energy_kJ_per_mol": 64.0, "changing_bonds_ang": ["Si–N 2.05", "Si–F 2.35"]}, {"between": ["an adduct", "an adduct"], "is_a_saddle": true, "energy_kJ_per_mol": 69.7, "changing_bonds_ang": ["N–H 1.23", "O–H 1.29"]}, {"between": ["an adduct", "an adduct"], "is_a_saddle": true, "energy_kJ_per_mol": 89.5, "changing_bonds_ang": ["Si–O 2.81"]}, {"between": ["the reactants' complex", "an adduct"], "is_a_saddle": true, "energy_kJ_per_mol": 89.9, "changing_bonds_ang": ["Si–F 2.33"]}]}, "starts_in_the_search": 8685, "series": ["Si–NH₂, with NH₂ or NHSiH₃ on the centre, in which what changes is the number of NHSiH₃ groups on the centre", "Si(NHSiH₃)₃–NH₂ with each etchant"], "structures_ang": {"the separate cluster": ["N -1.683 1.967 0.838", "Si -0.598 0.756 0.290", "N 0.693 1.296 -0.725", "Si 1.184 0.576 -2.216", "N 0.126 0.011 1.661", "Si 1.791 -0.418 1.836", "N -1.451 -0.433 -0.621", "Si -1.485 -2.130 -0.303", "H -1.323 2.717 1.427", "H -2.371 2.342 0.186", "H 1.184 2.150 -0.459", "H 2.419 1.266 -2.667", "H 1.474 -0.873 -2.068", "H 0.166 0.707 -3.294", "H -0.473 -0.176 2.466", "H 2.691 0.764 1.925", "H 2.274 -1.250 0.705", "H 1.926 -1.196 3.094", "H -2.026 -0.116 -1.403", "H -2.265 -2.776 -1.390", "H -2.129 -2.464 0.996", "H -0.123 -2.722 -0.276"], "the reactants' complex": ["Si -3.568 0.902 0.911", "N -2.023 1.290 0.240", "Si -0.749 0.208 -0.158", "N 0.417 0.158 1.100", "Si 0.393 1.070 2.560", "N -1.396 -1.399 -0.255", "Si -1.242 -2.600 0.990", "N -0.006 0.785 -1.607", "O 0.570 -2.597 -2.371", "F 2.444 -0.754 -2.121", "O 2.799 -1.525 0.335", "O 3.636 1.586 -1.747", "O 1.347 3.164 -1.060", "H -4.217 2.170 1.329", "H -3.440 0.008 2.088", "H -4.464 0.219 -0.061", "H -1.862 2.278 0.042", "H 1.275 -0.382 0.921", "H 0.483 2.540 2.332", "H 1.564 0.659 3.375", "H -0.844 0.834 3.349", "H -2.126 -1.572 -0.948", "H -2.118 -3.738 0.613", "H 0.154 -3.093 1.101", "H -1.653 -2.111 2.330", "H 0.840 0.273 -1.894", "H -0.618 0.891 -2.416", "H -0.082 -2.261 -1.729", "H 1.301 -1.929 -2.327", "H 2.679 -1.254 -0.619", "H 2.331 -2.370 0.411", "H 2.904 2.181 -1.480", "H 3.197 0.712 -1.899", "H 1.289 3.302 -0.102", "H 0.787 2.354 -1.235"], "saddle 1": ["Si -0.511 -3.349 0.408", "N 0.667 -2.132 0.082", "Si 0.733 -0.392 0.097", "N 1.332 -0.014 -1.452", "Si 1.289 -1.036 -2.847", "N 1.592 -0.019 1.524", "Si 2.053 -1.156 2.744", "N -1.031 0.050 0.287", "O 0.670 2.242 0.057", "F -2.372 0.737 -1.845", "O -0.596 2.702 -2.245", "O -1.296 2.838 1.499", "O -3.587 2.324 -0.080", "H 0.000 -4.341 1.388", "H -0.910 -4.095 -0.815", "H -1.719 -2.696 0.970", "H 1.573 -2.536 -0.171", "H 1.475 0.981 -1.617", "H 2.191 -2.209 -2.709", "H -0.069 -1.562 -3.145", "H 1.744 -0.223 -4.003", "H 1.759 0.967 1.713", "H 3.012 -2.175 2.245", "H 2.707 -0.385 3.832", "H 0.894 -1.889 3.317", "H -1.140 0.917 0.835", "H -1.572 -0.670 0.779", "H 1.521 2.670 0.222", "H -1.538 0.244 -0.637", "H -1.274 1.987 -2.183", "H -0.069 2.585 -1.400", "H -0.411 2.677 0.964", "H -1.088 2.702 2.434", "H -3.188 1.740 -0.773", "H -2.839 2.518 0.525"], "intermediate 1": ["Si 2.047 1.566 -1.658", "N 0.732 1.794 -0.585", "Si -0.255 0.499 0.174", "N -0.045 1.070 1.807", "Si 1.197 2.150 2.319", "N -1.727 0.824 -0.727", "Si -1.902 2.131 -1.849", "N -1.363 -1.116 1.066", "O 0.767 -0.703 -0.403", "F -0.294 -3.018 -0.932", "O 2.263 -1.920 1.640", "O -1.865 -1.617 -2.526", "O 0.628 -4.175 1.184", "H 1.703 0.785 -2.878", "H 2.500 2.911 -2.118", "H 3.233 0.902 -1.048", "H 0.508 2.766 -0.382", "H -0.568 0.638 2.567", "H 1.022 3.549 1.845", "H 2.569 1.726 1.935", "H 1.143 2.186 3.808", "H -2.610 0.459 -0.372", "H -1.636 3.481 -1.284", "H -1.062 1.971 -3.061", "H -3.326 2.116 -2.286", "H -0.814 -1.556 1.808", "H -2.257 -0.841 1.482", "H -1.551 -1.855 0.380", "H 0.382 -1.596 -0.614", "H 1.838 -1.367 0.949", "H 1.743 -2.753 1.592", "H -1.295 -2.220 -1.984", "H -1.830 -0.777 -2.025", "H 0.229 -3.765 0.363", "H -0.105 -4.244 1.813"], "saddle 2": ["Si 2.184 1.331 -1.598", "N 0.846 1.702 -0.587", "Si -0.268 0.543 0.137", "N -0.152 1.031 1.790", "Si 1.101 2.022 2.443", "N -1.726 0.897 -0.748", "Si -1.857 2.190 -1.897", "N -1.739 -1.192 1.137", "O 0.572 -0.813 -0.330", "F -0.609 -3.027 -0.895", "O 2.281 -1.830 1.544", "O -2.099 -1.556 -2.487", "O 0.628 -4.138 1.159", "H 1.806 0.578 -2.824", "H 2.794 2.618 -2.033", "H 3.248 0.543 -0.919", "H 0.703 2.695 -0.407", "H -0.786 0.621 2.472", "H 1.056 3.429 1.963", "H 2.469 1.513 2.165", "H 0.911 2.044 3.919", "H -2.609 0.603 -0.335", "H -1.504 3.530 -1.356", "H -1.020 1.952 -3.098", "H -3.280 2.238 -2.324", "H -1.299 -1.581 1.974", "H -2.690 -0.926 1.400", "H -1.802 -1.961 0.464", "H 0.093 -1.666 -0.545", "H 1.729 -1.390 0.850", "H 3.165 -1.896 1.153", "H -1.562 -2.191 -1.946", "H -1.989 -0.715 -2.000", "H 0.138 -3.771 0.379", "H 1.267 -3.428 1.376"], "the products' complex": ["Si 1.524 -0.905 -1.907", "N 0.403 -0.505 -0.662", "Si 0.758 0.042 0.926", "N 0.263 -1.237 1.983", "Si 0.018 -2.881 1.473", "N 2.449 0.285 1.099", "Si 3.592 -0.740 1.893", "N -1.013 1.643 -3.290", "O -2.501 0.106 -1.490", "F -2.497 1.625 0.740", "O -2.715 -0.454 2.385", "O 0.014 1.457 1.280", "O -2.583 3.823 -0.704", "H 0.770 -1.527 -3.025", "H 2.550 -1.863 -1.426", "H 2.254 0.273 -2.455", "H -0.580 -0.441 -0.958", "H 0.399 -1.101 2.987", "H -0.120 -3.705 2.700", "H -1.218 -3.024 0.665", "H 1.145 -3.415 0.668", "H 2.826 1.158 0.728", "H 4.952 -0.234 1.582", "H 3.427 -0.757 3.371", "H 3.476 -2.145 1.428", "H -1.546 2.340 -3.816", "H -0.527 1.068 -3.982", "H -2.006 0.668 -2.149", "H -2.539 0.656 -0.673", "H -1.787 -0.754 2.335", "H -2.727 0.334 1.789", "H -2.561 2.991 -0.165", "H -0.960 1.548 1.067", "H -2.650 3.517 -1.621", "H -0.292 2.154 -2.776"]}, "run_times": ["search by a learned potential (OrbMol-v2) plus a model of solvation (35 atoms): 757 s on 32 vCPUs (AMD EPYC).", "convergence of saddles, with the descents to their ends, by B3LYP-D4 in C-PCM water, in PySCF, 6 runs (35 atoms): 872 to 1,199 s each on 16 vCPUs (AMD EPYC, Intel Xeon).", "relaxation of the lowest candidates by B3LYP-D4 in C-PCM water, in PySCF, 4 runs (35 atoms): 76 to 794 s each on 16 vCPUs (AMD EPYC, Intel Xeon).", "vibrations by B3LYP-D4 in C-PCM water, in PySCF, 5 runs (35 atoms): 1,057 to 1,730 s each on 32 vCPUs (AMD EPYC, Intel Xeon).", "def2-TZVPD single points in PySCF, in four functionals in SMD water, and in ωB97M-V also in C-PCM and a vacuum, 8 runs (35 atoms): 729 to 994 s each on 8 vCPUs (AMD EPYC, Intel Xeon).", "search by a learned potential (OrbMol-v2) plus a model of solvation, 3 runs (13 to 22 atoms): 337 to 445 s each on 16 vCPUs (AMD EPYC).", "relaxation of the lowest candidates by B3LYP-D4 in C-PCM water, in PySCF, 2 runs (21 to 22 atoms): 268 to 413 s each on 8 vCPUs (AMD EPYC).", "vibrations by B3LYP-D4 in C-PCM water, in PySCF, 2 runs (21 to 22 atoms): 444 to 590 s each on 16 vCPUs (AMD EPYC).", "relaxation of the lowest candidates by B3LYP-D4 in C-PCM water, in PySCF, 3 runs (3 to 13 atoms): 17 to 125 s each on 4 vCPUs (AMD EPYC, Intel Xeon).", "vibrations by B3LYP-D4 in C-PCM water, in PySCF, 3 runs (3 to 13 atoms): 7 to 176 s each on 4 vCPUs (AMD EPYC).", "search by a learned potential (OrbMol-v2) plus a model of solvation, 2 runs (3 to 4 atoms): 10 to 14 s each on 4 vCPUs (AMD EPYC).", "def2-TZVPD single points in PySCF, in four functionals in SMD water, and in ωB97M-V also in C-PCM and a vacuum, 5 runs (3 to 22 atoms): 14 to 417 s each on 4 vCPUs (AMD EPYC)."]}